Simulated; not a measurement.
{"formula": "V2O5", "space_group": "Pmmn", "property": "the band gap in LAK, TASK, mTASK or HLE17, semilocal stand-ins for a hybrid", "method": {"name": "a meta-GGA made for gaps, starting from the crystal as relaxed in r²SCAN+rVV10", "program": "VASP 6.6.1", "settings": {"functional": "TASK"}, "run_in": "TASK", "in_general": "Each meta-GGA is self-consistent on the ground state's structure and magnetic order, without spin–orbit coupling. In our tests against measured gaps, mean errors for s–p semiconductors and wide-gap insulators were: TASK +0.1 and −0.5 eV, mTASK +0.4 and +0.5, LAK −0.2 and −2.4, HLE17 −0.3 and −1.7, and r²SCAN −0.6 and −2.5. All were low for oxides with empty d shells, and TASK averaged −0.7 in oxides and fluorides. VASP gives the levels, and our own scripts find the band edges. Any check in GPAW calls Libxc through a wrapper of our own for LAK and HLE17, and makes some of its PAW files afresh."}, "values": {"band_gap_in_TASK_in_eV": 2.39, "excess_of_the_least_direct_gap_over_the_band_gap_in_TASK_in_eV": 0.29}, "structure": {"origin_choice": 2, "cell": {"a": 3.535, "b": 11.564, "c": 4.222}, "sites": [["V", "4e", 0.25, 0.1018, 0.1118], ["O", "2a", 0.25, 0.25, 1.0064], ["O", "4e", 0.25, 0.1032, 0.4852], ["O", "4e", 0.25, 0.5687, 0.9962]], "relaxed_in": "r²SCAN+rVV10", "starting_structure": "a measured one from the Crystallography Open Database"}, "notes_on_the_results": {"notes": ["Band gap in TASK, by VASP, on the structure that r²SCAN+rVV10 gave: 2.39 eV, indirect, from a point near k = (0.47, 0, 0.5) to Γ. The least direct gap is 2.68 eV, at the zone-boundary point k = (0, 0, 0.5). Here k is in the reciprocal axes of the conventional cell.", "Band gap in r²SCAN+rVV10 itself, by our DFT code in the ground state: 2.05 eV, indirect, from a point near k = (0.47, 0, 0.5) to Γ."]}, "run_times": {"this_calculation": ["VASP, TASK ground state and band-edge search (14 atoms, 48 k-points): 5.5 min on 16 vCPUs (AMD EPYC)."]}}